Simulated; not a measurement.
{"formula": "MgTe", "space_group": "P6_3mc", "property": "core-level binding energy in X-ray photoemission", "of": {"line": "Mg 2p3/2"}, "method": {"name": "HSE06 without the valence electrons' spin–orbit coupling, with a core electron taken out of one atom in a supercell of 48 atoms, and the valence electrons relaxed (ΔSCF)", "program": "dft", "known_error": "In our tests without moments, this calculation in HSE06 missed 25 measured lines of B to Ti by 0.45 eV on average, mostly on the low side."}, "notes": ["The hole leaves the supercell charged. The DFT code adds 0.36 eV for its periodic images, with the electrons' permittivity of 4.9 to 5.0 that it gives in r²SCAN.", "Counted from the valence band's top, an energy tells as much of that top as of the atom's charge, and a spectrum that is counted from the Fermi level would lie higher.", "If the valence band's top is mainly of the p states of Te, spin–orbit coupling would raise it, and the energy with it, by tenths of an eV.", "The energies are the calculation's own, with no measured line to set their scale. In the supercell, the DFT code's search for a lower state of the electrons was off. Satellites, vibrations and surfaces are left out.", "The remaining notes are on the crystal's structure and ground state.", "The gap in r²SCAN+rVV10 is typically 20 to 30% too narrow, by our tests.", "With spin–orbit coupling a gap in r²SCAN+rVV10 is usually too narrow, so it needn't be nearer the real one than the gap without."], "values": {"binding_energy_from_the_valence_band_top_eV": 49.31, "counted_from": "the valence band's top"}, "structure": {"cell": {"a": 4.56, "c": 7.424}, "sites": [["Mg", "2b", "1/3", "2/3", 0], ["Te", "2b", "1/3", "2/3", 0.3762]], "relaxed_in": "r²SCAN+rVV10", "starting_structure": "a measured one from the Crystallography Open Database"}, "ground_state": {"method": "r²SCAN+rVV10", "program": "dft", "energy_above_hull_meV_per_atom": 0, "magnetic_order": "none"}, "notes_on_the_results": {"notes": ["The same calculation in plain r²SCAN gives 50.95 eV. Part of that difference is the core's own, and alike in all of the element's crystals."]}, "run_times": {"this_property": ["HSE06 single point (4 atoms, 48 k-points): 10 s on 16 vCPUs (AMD EPYC).", "r²SCAN DFPT permittivity and Born charges with their ground state (4 atoms, 75 k-points, 320-point k-mesh for the density and further k-points of its own for the field's response): 26 s on 4 vCPUs (AMD EPYC).", "pydefect, image-charge correction: 3 s on 4 vCPUs (Intel Xeon).", "HSE06 ΔSCF core-level binding energy from a ground state and a spin-polarised core-hole run (48 atoms, 4 k-points): 29 min on 32 vCPUs (Intel Xeon).", "r²SCAN+rVV10 single point (4 atoms, 48 k-points): 4 s on 4 vCPUs (AMD EPYC).", "r²SCAN single point (4 atoms, 48 k-points): 5 s on 4 vCPUs (AMD EPYC).", "r²SCAN ΔSCF core-level binding energy from a ground state and a spin-polarised core-hole run (48 atoms, 4 k-points): 69 s on 16 vCPUs (AMD EPYC).", "Together these used 16 vCPU-hours."]}}